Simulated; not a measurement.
{"fragment": "C2H6", "formula": "C2H6", "face": "TiN(100)", "about": "Part of a network of reactions for the thermal atomic layer deposition of TiN on itself. The slab was cut from the crystal at rev-vdW-DF2's lattice (a = 4.230 Å), and is 6.4 Å thick, with its lowest 50% of atoms held and N and Ti outermost. In rev-vdW-DF2 it had the lowest surface energy of 6 endings with the film's own formula, of 6 low-index faces that aren't polar, each in its smallest cell. In rev-vdW-DF2's tests of this slab with Cl, CO and an adatom, a finer k-mesh than the energies' moved an energy of adsorption by up to 0.03 eV (1.4%), a wider cell (where the site was the same) by 0.010 eV (0.5%), and more held layers by 0.12 eV (6.2%), where the percentages are of those energies' mean size. Its low work function can bring the program's warning of density in the vacuum, but 7.5 Å more vacuum moved the energies of NH₃, NH₂ and Br by under 0.001 eV (0.1% of their binding). Vibrations are taken on a rigid slab, so by the reduced mass the stretch of a bond to one of its N, other than H's, can be a quarter or more too low.", "method": "Plane-wave PAW DFT. rev-vdW-DF2 made the structures and vibrations, from starts that learned potentials proposed, and r²SCAN+rVV10, optB88-vdW and RPBE are single points on those structures. optB88-vdW is close kin to rev-vdW-DF2, so their agreement shows little, and RPBE has no dispersion, so it binds large fragments too weakly. A star marks what is adsorbed. Each fragment is alone in its cell on a clean face, where a film that grows is crowded and rough. Energies are electronic, with no zero-point energy unless they say so. The slab is Ti48N48, with its lowest 48 atoms held, in a cell of 1.07 nm² by 25 Å, with a dipole correction. Its k-mesh is 2×2 shifted for structures and 3×3 for energies, which are extrapolated from a Gaussian smearing of 0.2 eV. Each energy had a search for lower electronic states. rev-vdW-DF2's also tested for a magnet, and the other methods have spin only where it found one. Free molecules and solids were relaxed in rev-vdW-DF2 too, in cells and meshes of their own, and each method has one cutoff for them and the slab. Atoms count as bonded within 1.22 times the sum of their covalent radii plus 0.1 Å, and hollows of different stacking aren't told apart. Wavenumbers are with the slab held still, so by the reduced mass the stretch of a bond to one of its atoms is too low, by up to about half where that atom is much the lighter.", "search": "The learned potential PET-MAD relaxed 40 starts, which were made by docking it at random sites. It then tried 16 changes to the lowest. Another learned potential relaxed 96 more starts. DFT relaxed 5 of the proposed structures.", "known_errors": ["Against 9 binding energies of H, O and small molecules on Ru, Rh and Ir, derived from measurements, the mean absolute error was 0.33 eV (29% of the mean size) in rev-vdW-DF2, 0.49 (43%) in r²SCAN+rVV10, 0.33 (29%) in optB88-vdW and 0.29 (25%) in RPBE. In rev-vdW-DF2, all of them were too strong. RPBE's error is mostly that of NH₃ and two alkanes, which it binds too weakly or not at all. In rev-vdW-DF2, 7 differences between them of over 0.2 eV (0.61 on average) were 25% off, and 100% had the right sign. So rev-vdW-DF2 missed our pass mark (0.2 eV and 25%, with differences under 50% off and 85% right in sign). Trends between faces are barely tested. No measured case had a halogen, a precursor or a large ligand, or was on Mo or a compound.", "A random 75 early fragments were searched again, about three times as hard and from another seed. In rev-vdW-DF2 that found a state over 0.1 eV lower (3% of a mean formation energy) in 6 of them, by at most 0.8 eV. The larger ones among them had had about 50 to 65 starts on PET-MAD, where later ones have 112."], "adsorption_energy_eV": {"reaction": "C2H6(g) → C2H6*", "rev-vdW-DF2": -0.26, "r²SCAN+rVV10": -0.32, "optB88-vdW": -0.33, "RPBE": 0.17, "range": "0.50 eV, 185% of their mean size (0.07 eV without RPBE)", "signs": "differ, but only by RPBE's"}, "formation_energy_eV": {"reaction": "2 CH4(g) → C2H6* + H2(g)", "rev-vdW-DF2": 0.46, "r²SCAN+rVV10": 0.48, "optB88-vdW": 0.38, "RPBE": 1.0, "range": "0.62 eV, 107% of their mean size (0.10 eV without RPBE)", "signs": "agree"}, "desorption": {"about": "Whole, by detailed balance with an ideal gas, assuming that every collision sticks with no barrier, on 15 sites a nm². It may react sooner. The adsorbate's atoms vibrate harmonically on a rigid slab, with imaginary modes and those under 50 cm⁻¹ raised to that, which understates the entropy of what is loosely bound.", "°C": [200, 300, 400], "rev-vdW-DF2_zero_point_change_on_adsorbing_eV": 0.01, "free_energy_of_adsorption_at_10_Pa_eV": {"rev-vdW-DF2": [0.74, 0.93, 1.12], "r²SCAN+rVV10": [0.67, 0.86, 1.05], "optB88-vdW": [0.66, 0.86, 1.05]}, "log10_rate_constant_per_s": {"rev-vdW-DF2": [12.0, 12.3, 12.5], "r²SCAN+rVV10": [11.3, 11.7, 12.0], "optB88-vdW": [11.2, 11.6, 11.9], "range": [0.8, 0.7, 0.6]}, "unbound_at_this_structure_or_too_weakly_bound_for_a_rate_in": ["RPBE"]}, "in_rev-vdW-DF2": {"bonded": "no bond to the slab", "bonds_to_the_slab_Å": "none, and the nearest contact is 2.57 Å", "own_bonds_Å": {"C1–H2": 1.1, "C1–H3": 1.1, "C1–H4": 1.1, "C1–C5": 1.52, "C5–H6": 1.1, "C5–H7": 1.1, "C5–H8": 1.1}, "bader_charge_e": -0.04, "bader_charges_e": {"C1": 0.03, "H2": -0.0, "H3": -0.01, "H4": -0.04, "C5": 0.04, "H6": -0.01, "H7": -0.01, "H8": -0.04}, "work_function_eV": {"clean": 3.17, "with_it": 3.01}, "largest_move_of_a_slab_atom_Å": 0.01, "wavenumbers_cm-1": "23i 34 65 83 91 160 315 782 800 987 1155 1179 1343 1355 1434 1440 1452 1462 2903 2905 2969 2977 3003 3014", "structure_Å": "C1 0.00 0.00 3.16; H2 0.08 -0.60 4.07; H3 -1.07 0.22 3.00; H4 0.35 -0.65 2.33; C5 0.83 1.28 3.24; H6 0.57 1.87 4.13; H7 1.91 1.06 3.29; H8 0.64 1.93 2.37"}, "run_times": ["a search for a fragment's poses with the learned potential PET-MAD (104 atoms): 147 s on 16 vCPUs (AMD EPYC).", "relaxations with a learned potential, and not DFT (104 atoms): 15 s on one shared H100.", "rev-vdW-DF2 relaxation of a slab, 6 runs (96 to 104 atoms): 59 to 476 s each on 16 vCPUs (AMD EPYC, Intel Xeon).", "rev-vdW-DF2 single point on a slab, with a search for lower electronic states, 3 runs (96 to 104 atoms): 53 to 343 s each on 16 vCPUs (AMD EPYC, Intel Xeon).", "r²SCAN+rVV10 single point on a slab, with a search for lower electronic states, 2 runs (96 to 104 atoms): 141 to 533 s each on 16 vCPUs (AMD EPYC, Intel Xeon).", "optB88-vdW single point on a slab, with a search for lower electronic states, 2 runs (96 to 104 atoms): 53 to 60 s each on 16 vCPUs (AMD EPYC).", "RPBE single point on a slab, with a search for lower electronic states, 2 runs (96 to 104 atoms): 94 to 125 s each on 16 vCPUs (Intel Xeon).", "rev-vdW-DF2 force constants of an adsorbate by finite differences in the DFT code, 2 runs (104 atoms): 417 to 1,099 s each on 16 vCPUs (AMD EPYC, Intel Xeon)."]}